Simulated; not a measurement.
{"formula": "Rb2LaNb2O7Cl", "space_group": "P4/mmm", "property": "Seebeck coefficient against doping and temperature", "of": {"carriers": "electrons"}, "method": {"name": "Boltzmann equation at a constant relaxation time, on HSE06's bands with spin–orbit coupling", "program": "The DFT code and BoltzTraP2 26.3.1", "known_error": "In our only tests with gaps over 1 eV in r²SCAN, on three oxides and TiCoSb, whose gaps reach 2.2 eV, it fell short of all 14 measured coefficients, typically by a third. Our tests had bands that were fitted to HSE06's levels at fewer k-points. Our checks add no k-points between the lines that a note describes, so a value can occasionally be off by several times what they show, above all where many bands cross near an edge, as in a supercell."}, "notes": ["Each mass is that of one parabolic band with as many electrons and the same conductivity or Seebeck coefficient.", "While one sign of carrier conducts, the coefficient depends on how the relaxation time changes with energy, and not on its length. The second set of values has scattering in proportion to the density of states, which in doped crystals missed measurements by more, nearly always falling short, and sometimes had the wrong sign.", "The highest power factor is sought among the dopings of 10¹⁷ to 10²¹ per cm³ that give the coefficient the carriers' own sign, and leave the Fermi level within 0.5 eV of the gap.", "Doping only moves the Fermi level in the static crystal's bands, which is crude at 10²¹ per cm³. Phonon drag and polarons are left out, and whether the crystal can be so doped or so heated isn't calculated.", "The remaining notes are on the crystal's structure and ground state.", "The gap in r²SCAN is typically 20 to 30% too narrow, by our tests."], "caution": "Some of these results are doubtful; see the notes after them.", "values": {"net_doping_per_cm3": [1e+18, 1e+19, 1e+20, 1e+21], "seebeck_coefficient_microvolt_per_K": {"300 K": [-470, -274, -108, -15], "600 K": [-554, -357, -169, -30], "900 K": [-598, -401, -206, -45]}, "seebeck_coefficient_with_scattering_by_density_of_states_microvolt_per_K": {"300 K": [-438, -240, -75, -11], "600 K": [-518, -322, -143, -23], "900 K": [-570, -372, -184, -34]}, "seebeck_coefficient_by_axis_microvolt_per_K": {"a": {"300 K": [-470, -274, -108, -15], "600 K": [-554, -357, -169, -30], "900 K": [-598, -401, -206, -45]}, "c": {"300 K": [null, null, null, null], "600 K": [null, null, null, null], "900 K": [null, null, null, null]}}, "conductivity_over_relaxation_time_1e18_per_ohm_m_s": {"300 K": [0.052, 0.52, 5.0, 41], "600 K": [0.05, 0.5, 4.9, 40], "900 K": [0.048, 0.48, 4.7, 40]}, "conductivity_over_relaxation_time_by_axis_1e18_per_ohm_m_s": {"a": {"300 K": [0.079, 0.78, 7.5, 61], "600 K": [0.075, 0.75, 7.3, 60], "900 K": [0.072, 0.72, 7.1, 60]}, "c": {"300 K": [null, null, null, null], "600 K": [null, null, null, null], "900 K": [null, null, null, null]}}, "fermi_level_above_the_conduction_band_bottom_eV": {"300 K": [-0.08, -0.02, 0.08, 0.47], "600 K": [-0.22, -0.09, 0.05, 0.47], "900 K": [-0.37, -0.19, 0.02, 0.47]}, "conductivity_mass_in_electron_masses": {"300 K": [0.54, 0.54, 0.56, 0.69], "600 K": [0.56, 0.56, 0.58, 0.7], "900 K": [0.58, 0.59, 0.6, 0.71]}, "seebeck_mass_in_electron_masses": {"300 K": [0.83, 0.82, 0.85, 0.49], "600 K": [0.8, 0.8, 0.78, 0.5], "900 K": [0.75, 0.75, 0.73, 0.5]}, "highest_power_factor_over_relaxation_time_1e10_W_per_m_K2_s": {"300 K": 5.9, "600 K": 14, "900 K": 21}, "doping_at_that_power_factor_per_cm3": {"300 K": 8e+19, "600 K": 1e+20, "900 K": 2e+20}, "seebeck_coefficient_at_that_power_factor_microvolt_per_K": {"300 K": -123, "600 K": -154, "900 K": -163}, "gap_of_these_bands_eV": 2.9}, "structure": {"cell": {"a": 3.886, "c": 15.077}, "sites": [["Rb", "2g", 0, 0, 0.3669], ["La", "1a", 0, 0, 0], ["Nb", "2h", 0.5, 0.5, 0.1518], ["O", "1c", 0.5, 0.5, 0], ["O", "2h", 0.5, 0.5, 0.2694], ["O", "4i", 0, 0.5, 0.1233], ["Cl", "1d", 0.5, 0.5, 0.5]], "relaxed_in": "r²SCAN", "starting_structure": "a measured one from the Crystallography Open Database"}, "ground_state": {"method": "r²SCAN", "program": "dft", "energy_above_hull_meV_per_atom": 19, "magnetic_order": "none"}, "notes_on_the_results": {"notes": ["HSE06's levels were calculated at every k-point. A rough fit to them, from r²SCAN's bands, served only to choose the first of those k-points.", "The bands have a gap of 2.90 eV, against a gap of 2.06 eV in r²SCAN with spin–orbit coupling. HSE06 places f bands only roughly, so these results would be unreliable if the narrow f bands of La lay near a band edge, which this calculation doesn't tell.", "The sums count the calculated bands' states within 1.2 eV of the band edges, with BoltzTraP2's limit on the Fermi function's argument (fd._FD_XMAX) set to 60. For the second set, our script finds the mean squared velocity at each energy in bins of 0.005 meV, on up to eight randomly shifted k-meshes.", "BoltzTraP2 interpolated the bands from 549 k-points that symmetry leaves distinct, and misses further points near the edges by about 1 meV. The crystal's lattice planes lie up to 15.1 Å apart, so each k-point near a band edge was put on a line of 16 across the zone, at right angles to those planes. As a check, the sums were repeated with lines of half as many, and with a Fourier series that is smoother from one line to the next, each time with other random shifts. That changes the given tables of Seebeck coefficients and conductivities by 5% or less, with a coefficient's size taken as at least 86 μV/K and at most 500. Any that it changes by over 5%, or doesn't give, is null, as is an axis's coefficient wherever its conductivity is. So is any mass or power factor that rests on one, or itself changes by over 10%, or whose best doping isn't settled.", "The values without an axis are for grains of all orientations side by side. It can conduct under 5% as well along c as it does at best, so the coefficient there is of little use."]}, "run_times": {"this_property": ["r²SCAN+SOC single point with band energies, 5 runs (13 atoms, 36 k-points): from 14 s (bands at 30 k-points) to 31 s (bands at 124 k-points) on 16 vCPUs (AMD EPYC), summing to 89 s.", "r²SCAN+SOC single point with band energies (13 atoms, 36 k-points, bands at 6 k-points): 24 s on 4 vCPUs (AMD EPYC).", "Gaussian-process model of a hybrid's correction to the bands, 4 runs: 1 to 2 s each on 4 vCPUs (Intel Xeon), summing to 7 s.", "HSE06+SOC single point with band energies, 3 runs (13 atoms, 18 k-points, light settings): from 62 s to 87 s (both of those: bands at 14 k-points) on 16 vCPUs (AMD EPYC), summing to 3.9 min.", "HSE06+SOC single point with band energies, 5 runs (13 atoms, 18 k-points, light settings): from 9.3 min (bands at 132 k-points) to 22 min (bands at 109 k-points) on 16 vCPUs (Intel Xeon), summing to 67 min.", "BoltzTraP2, band interpolation and Boltzmann transport, 3 runs (13 atoms, 10 bands): from 15 s (301 irreducible k-points) to 35 s (549 irreducible k-points) on 4 vCPUs, summing to 73 s.", "Together these used 19 vCPU-hours."]}}